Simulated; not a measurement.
{"formula": "HfMn4In", "space_group": "F-43m", "property": "optical response and colour of a metal", "method": {"name": "r²SCAN", "program": "dft", "known_error": "In our tests on 21 metals, its reflectance near 633 nm missed the measured one by 4 percentage points in the median, but by 19 to 28 in copper, TiN and AuAl₂, and in an earlier test by 38 in VN."}, "notes": ["The spectrum is that of independent particles, without local fields or spin–orbit coupling. The free electrons' damping isn't calculated, but taken as 0.1 eV. The transitions between bands are smeared by 0.1 eV, and their lifetimes, which would smooth peaks and dips, are left out.", "A reflectance is a flat surface's at normal incidence, and the colour is that of its mirror reflection in daylight. They and ε are means over polarisations. The film is free-standing and has that mean ε, and the sunlight is AM1.5G. The sphere is far smaller than the wavelength, and a value for a range is a mean over photon energy.", "These are the figures of the magnetic order that is given, and can change much with that order. The plasma energy and colour can be far off if the moments are false. Its magnetic order, with its orbitals, has less symmetry than the structure, and so adds to any difference between polarisations. Domains, or warmth, would average that part out.", "The lowest plasmon is taken as the first energy at which ε₁ rises through zero with an ε₂ under 2, or under 5 if that zero is sharp. The strongest peak of energy loss can lie far higher. Over 8 eV ε₁ often grazes zero, so the plasmon can be many eV wide, and another zero could have counted. Its energy hasn't been tested against measurement.", "The remaining notes are on the crystal's structure and ground state.", "r²SCAN can give a metal moments that are too large, or that the real one lacks, and can choose the wrong order.", "r²SCAN's large moments on Mn made several metals' volumes over 5% too large in our tests."], "caution": "The crystal's structure or ground state is in some doubt; see the notes after the results.", "structure": {"cell": {"a": 7.279}, "sites": [["Hf", "4a", 0, 0, 0], ["Mn", "16e", 0.6245, 0.6245, 0.6245], ["In", "4c", 0.25, 0.25, 0.25]], "relaxed_in": "r²SCAN", "starting_structure": "a guess, made by putting other elements into a known structure and scaling its cell"}, "values": {"unscreened_plasma_energy_of_free_electrons_eV": 2.09, "lowest_plasmon_eV": 14.76, "interband_onset_eV": null, "reflectance_percent": {"450 nm": 51, "550 nm": 57, "633 nm": 58, "650 nm": 58}, "permittivity_at_633_nm": {"ε1": -1.6, "ε2": 25}, "interband_ε2": {"0.5 eV": 67, "0.75 eV": 49, "1 eV": 49, "1.25 eV": 32, "1.5 eV": 31, "2 eV": 24, "3 eV": 14, "5 eV": 8.4}, "plasmonic_quality_−ε1/ε2_at_633_nm": 0.07, "colour_CIELAB": {"L*": 80, "a*": -1, "b*": 5, "C*": 5}, "sunlight_absorbed_by_an_opaque_piece_percent": 41, "daylight_through_a_10_nm_film_percent": 21, "width_of_hyperbolic_range_eV": null, "absorption_of_a_small_sphere_in_water_um2_per_um3": {"400 to 700 nm": 15, "700 to 1350 nm": 4.4}, "mean_interband_ε2_from_800_to_2500_nm": 43}, "ground_state": {"method": "r²SCAN", "program": "dft", "energy_above_hull_meV_per_atom": 29, "magnetic_order": "antiferromagnetic"}, "notes_on_the_results": {"notes": ["The free electrons' plasma energy is 2.09 eV (2.1 at 9° from a, 2.1 at 9° from b and 2.0 along c). The mean ε₁ first rises through zero at 0.56 eV, but with an ε₂ of 60 that is too damped to count as a plasmon. The lowest zero that is sharp, or has little loss, is the plasmon at 14.76 eV.", "The mean ε₂ of the transitions between bands is already over 1 at 0.3 eV, the lowest energy that is looked at, so no onset is given. A clear window, in which it stays under 1 just above the plasmon, is looked for only where the plasmon lies under 5 eV.", "The absorption of a small sphere of it in water has no strong, clear peak between 0.5 and 5 eV, but rises to 63 μm² per μm³ by 5 eV. The sphere's plasmon needs ε₁ near −3.5 and a small ε₂.", "From 1.41 eV to 1.87 eV, ε₁ is negative for one polarisation and positive for another, and that is the widest of several such stretches. But to count as hyperbolic it has to be larger in size than ε₂ in both, and no such range is 0.05 eV wide. Within that stretch it comes nearest at 1.60 eV, where ε is −4.3 + 28i along b and 5.5 + 28i along c.", "The order of its spins splits polarisations that the structure makes alike, so its contrast between polarisations and any hyperbolic range may owe something to that order, and aren't given as values.", "The remaining notes are on the crystal's structure and ground state.", "In its magnetic order, a distortion strains the crystal by up to 0.6% and shifts atoms by up to 0.03 Å, which is averaged out in the structure that is given."]}, "run_times": {"this_property": ["r²SCAN single point with independent-particle optics (12 atoms, 490 k-points, 245-point k-mesh for the optics, 209 bands, k·p interpolation between the k-points, spin-polarised): 1.9 min on 16 vCPUs (AMD EPYC)."]}}